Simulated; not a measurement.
{"title": "Mg in place of Ga, by its depth in GaAs(111)A-2×2", "sort": "surface segregation", "process": "epitaxy on GaAs from the vapour, or its doping, pretreatment or contamination", "equation": "Mg (deep) + Ga (shallow) → Mg (shallow) + Ga (deep)", "surface": "GaAs(111)A-2×2: one Ga vacancy in each 2×2 unit. It is clean.", "series": [{"series": "surface segregation, as the dopant changes (its sublattice: cation sites; crystal: GaAs; face: (111)A-2×2; cover: none)", "what_changes": "the dopant", "here": "Mg"}, {"series": "surface segregation, as the face changes (dopant: Mg; its sublattice: cation sites; crystal: GaAs; cover: none)", "what_changes": "the face", "here": "(111)A-2×2"}], "method": {"slab": "The slab has 10 atomic layers, and was built at the bulk's r²SCAN+rVV10 lattice constants. Its lowest two layers are held, as is the underside's ending of H on three dangling bonds in four. The top's reconstruction and cover were chosen, and weren't tested against others. The dopant was relaxed from the lattice's sites. No other form, such as an interstitial, was searched for. For this record DFT relaxed all but the 33 held atoms of the slab's 126 (Ga₅₆MgAs₆₀H₉), in a periodic cell of 13.83 by 13.83 Å at 60° (1.66 nm²) that is 27.5 Å high.", "dft": "Plane-wave PAW DFT in our DFT code, with a cutoff of 510 eV (around which the plane waves fade out), a 2×2 mesh of k-points shifted from Γ by 0.5 and 0.5 of a step, Gaussian smearing of 0.02 eV and a dipole correction. Structures were converged on r²SCAN+rVV10's own forces, to 0.03 eV/Å unless a doubt says otherwise, by our optimiser, in which a learned potential only chooses the next point. Each energy is then a single point with a search for lower electronic states, magnetic ones included. The values in HSE06-D3(BJ), rev-vdW-DF2 and RPBE are such single points on r²SCAN+rVV10's structures, and not those methods' own minima or saddles. RPBE has no dispersion term, so can put a state that dispersion binds, as it does a large adsorbed molecule, far too high.", "search": "Each slab was relaxed by DFT from the built lattice, with no search for rebuilt forms, so a lower form may exist.", "warnings": "The optimiser's points go through the program's interface for dynamics, which can warn of a trajectory's energy whenever the search jumps to an unrelated structure. A real change of electronic state at a given structure shows against its single point, and is then listed as a doubt."}, "known_errors": ["This sort of step missed our check against measurements. Against 6 measured segregation enthalpies on Si(001) and Ge(001), r²SCAN+rVV10 was off by 0.29 eV on average (53% of their mean size), and too low in 4. On the same structures the error was 0.30 eV (53%) in HSE06-D3(BJ), 0.26 eV (47%) in rev-vdW-DF2, 0.28 eV (51%) in RPBE. Of 9 differences over 0.3 eV between those cases, r²SCAN+rVV10 had the right sign in 8, and was off by 0.39 eV (72%) on average. The references are all one laboratory's, from growth that may not have reached equilibrium, and no compound was checked.", "On our structures, mostly of non-metals, VASP's single points repeated 133 of r²SCAN+rVV10's barriers to 0.008 eV on average (1% of their mean size), and 159 reaction energies to 0.012 eV (1%). A finer k-mesh moved such values by under 0.01 eV on average (under 1%), and by 0.17 eV at most.", "Segregation energies can depend more on the k-mesh than that average, where the dopant gives a carrier. A dopant can also give its carrier to the surface's own states, and its energy then needn't have levelled off by the deep reference's layer.", "Energies are electronic ones, extrapolated to no smearing, with no zero-point, thermal or entropy terms and no spin–orbit coupling. They hold for this slab and coverage, and the slab's size wasn't varied for this case."], "doubts": ["Some of these results are doubtful; see the notes after them."], "values": [{"quantity": "segregation energy to the top atomic layer", "definition": "The neutral slab's energy with the Mg atom there, less that with it in the fifth atomic layer, so it's negative where the shallower site is favoured. There is one Mg atom to 166 Å² of the face, so neither state is the dilute bulk's. Where a layer has several such sites, the lowest counts.", "eV": {"r²SCAN+rVV10": -0.29, "HSE06-D3(BJ)": -0.36, "rev-vdW-DF2": -0.17, "RPBE": -0.13}, "agreement": "The slab's 3 methods with dispersion agree on the sign, and span 0.19 eV, or 66% of r²SCAN+rVV10's value. RPBE, without dispersion, has the same sign as r²SCAN+rVV10."}, {"quantity": "segregation energy to the third atomic layer", "definition": "As for the value before, at this site.", "eV": {"r²SCAN+rVV10": -0.19, "HSE06-D3(BJ)": -0.19, "rev-vdW-DF2": -0.15, "RPBE": -0.17}, "agreement": "The slab's 3 methods with dispersion agree on the sign, and span 0.04 eV, or 21% of r²SCAN+rVV10's value. RPBE, without dispersion, has the same sign as r²SCAN+rVV10."}], "notes": ["HSE06-D3(BJ)'s values are less sure, since the program warned of the state “Mg in the third atomic layer” and the state “Mg in the fifth atomic layer” (excitonic instability, small band overlap).", "In HSE06-D3(BJ) the total moment of 3 of the states doesn't fit the number of electrons, since levels are partly filled over the k-points. A state with a gap may lie lower in that method."], "states": {"about": "All of these are r²SCAN+rVV10's, unless a key names another method. An atom's number is its place in the cell, and a bonded neighbour is any atom within about 1.3 times the sum of the covalent radii, which at a saddle can be a mere contact. A slab's gap and edges are those of the whole thin slab at its k-points, surface states and underside included, so they aren't the material's own. Those points omit Γ, so they can overstate even the slab's gap, and serve only to compare states. The dipole is the whole cell's, and is positive where its positive end is on top.", "each": [{"state": "Mg in the top atomic layer", "formula": "Ga₅₆MgAs₆₀H₉", "forms_relaxed_by_dft": 1, "bonded_neighbours_Å": {"Mg4": "As17 2.54, As13 2.55, As14 2.58"}, "bader_charges_e": {"Mg4": 1.53}, "gap_eV": {"r²SCAN+rVV10": 0.0, "HSE06-D3(BJ)": 0.0}, "dipole_e_Å": 0.06, "positions_Å": "Mg4 9.40 3.97 20.87; As13 10.32 1.61 20.66; As14 6.83 3.99 20.65; As17 10.32 6.33 20.66"}, {"state": "Mg in the third atomic layer", "formula": "Ga₅₆MgAs₆₀H₉", "forms_relaxed_by_dft": 2, "bonded_neighbours_Å": {"Mg25": "As37 2.56, As35 2.57, As39 2.60, As13 2.66"}, "bader_charges_e": {"Mg25": 1.59}, "gap_eV": {"r²SCAN+rVV10": 0.0, "HSE06-D3(BJ)": 0.0}, "dipole_e_Å": -0.05, "positions_Å": "As13 10.26 1.77 21.08; Mg25 10.34 1.94 18.42; As35 11.56 -0.04 17.31; As37 8.04 2.00 17.31; As39 11.53 3.98 17.34"}, {"state": "Mg in the fifth atomic layer", "formula": "Ga₅₆MgAs₆₀H₉", "forms_relaxed_by_dft": 2, "bonded_neighbours_Å": {"Mg51": "As65 2.54, As63 2.54, As39 2.54, As61 2.54"}, "bader_charges_e": {"Mg51": 1.59}, "gap_eV": {"r²SCAN+rVV10": 0.0, "HSE06-D3(BJ)": 0.0}, "dipole_e_Å": 0.01, "positions_Å": "As39 11.53 3.98 17.44; Mg51 11.53 3.99 14.90; As61 12.72 1.93 14.00; As63 9.16 3.99 14.00; As65 12.72 6.04 14.00"}]}, "notes_on_the_results": {"doubts": ["In at least one state a carrier lies partly on the slab's held underside, so the energies may differ from a thick crystal's."]}, "run_times": ["r²SCAN+rVV10 relaxation in our DFT code, with the learned potential PET-MAD choosing the steps, 5 runs (126 atoms): 1,863 to 7,055 s each on 32 vCPUs (AMD EPYC, Intel Xeon).", "r²SCAN+rVV10 single point in our DFT code, with a search for lower electronic states, 5 runs (126 atoms): 472 to 1,675 s each on 32 vCPUs (Intel Xeon).", "rev-vdW-DF2 single point in our DFT code, with a search for lower electronic states, 3 runs (126 atoms): 190 to 331 s each on 32 vCPUs (AMD EPYC).", "RPBE single point in our DFT code, with a search for lower electronic states, 3 runs (126 atoms): 369 to 1,278 s each on 32 vCPUs (AMD EPYC, Intel Xeon).", "HSE06-D3(BJ) single point in our DFT code, with a search for lower electronic states, 3 runs (126 atoms): 44 to 87 s each on one H100."]}